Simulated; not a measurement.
{"formula": "Cu2In2SeS3", "space_group": "C2", "property": "Seebeck coefficient against doping and temperature", "of": {"carriers": "electrons"}, "method": {"name": "Boltzmann equation at a constant relaxation time, on HSE06's bands with spin–orbit coupling, as our own script fitted them to its levels and r²SCAN's", "program": "The DFT code and BoltzTraP2 26.3.1", "known_error": "In our tests on 16 doped crystals with gaps under 1 eV in r²SCAN, it missed 66 measured coefficients by 20 μV/K in the median, and nine in ten by under 70."}, "notes": ["BoltzTraP2 interpolated the bands from 516 k-points that symmetry leaves distinct, and misses further points near the edges by about 1 meV.", "Each mass is that of one parabolic band with as many electrons and the same conductivity or Seebeck coefficient.", "The values without an axis are for grains of all orientations side by side. In so low a symmetry the axes are the conductivity's principal ones, which are found anew at each doping and temperature.", "While one sign of carrier conducts, the coefficient depends on how the relaxation time changes with energy, and not on its length. The second set of values has scattering in proportion to the density of states, which in doped crystals missed measurements by more, nearly always falling short, and sometimes had the wrong sign.", "The highest power factor is sought among the dopings of 10¹⁷ to 10²¹ per cm³ that give the coefficient the carriers' own sign, and leave the Fermi level within 0.5 eV of the gap.", "Doping only moves the Fermi level in the static crystal's bands, which is crude at 10²¹ per cm³. Phonon drag and polarons are left out, and whether the crystal can be so doped or so heated isn't calculated.", "The remaining notes are on the crystal's structure and ground state.", "r²SCAN puts Cu's and Ag's filled d levels too high, so such a compound's gap is typically 0.6 to 1.1 eV too narrow, and can close."], "caution": "Some of these results are doubtful; see the notes after them.", "values": {"net_doping_per_cm3": [1e+18, 1e+19, 1e+20, 1e+21], "seebeck_coefficient_microvolt_per_K": {"300 K": [-237, -86, -25, null], "600 K": [-330, -152, -49, null], "900 K": [-388, -203, -74, null]}, "seebeck_coefficient_with_scattering_by_density_of_states_microvolt_per_K": {"300 K": [-185, -48, -4, null], "600 K": [-270, -98, -9, null], "900 K": [-322, -139, -19, null]}, "seebeck_coefficient_by_axis_microvolt_per_K": {"best conducting": {"300 K": [-237, -86, -25, null], "600 K": [-330, -152, -50, null], "900 K": [-388, -203, -74, null]}, "second": {"300 K": [-237, -86, -25, null], "600 K": [-330, -153, -49, null], "900 K": [-388, -203, -74, null]}, "third": {"300 K": [-237, -86, -24, null], "600 K": [-330, -152, -49, null], "900 K": [-387, -202, -73, null]}}, "conductivity_over_relaxation_time_1e18_per_ohm_m_s": {"300 K": [0.2, 1.8, 12, null], "600 K": [0.18, 1.6, 11, null], "900 K": [0.16, 1.5, 11, null]}, "conductivity_over_relaxation_time_by_axis_1e18_per_ohm_m_s": {"best conducting": {"300 K": [0.21, 1.8, 12, null], "600 K": [0.19, 1.7, 12, null], "900 K": [0.17, 1.6, 11, null]}, "second": {"300 K": [0.2, 1.8, 12, null], "600 K": [0.18, 1.7, 12, null], "900 K": [0.16, 1.5, 11, null]}, "third": {"300 K": [0.18, 1.6, 11, null], "600 K": [0.17, 1.5, 11, null], "900 K": [0.15, 1.4, 10, null]}}, "undoped_seebeck_coefficient_microvolt_per_K": {"600 K": -607, "900 K": -383}, "undoped_seebeck_coefficient_with_scattering_by_density_of_states_microvolt_per_K": {"600 K": -889, "900 K": -579}, "undoped_seebeck_coefficient_by_axis_microvolt_per_K": {"best conducting": {"600 K": -618, "900 K": -393}, "second": {"600 K": -599, "900 K": -385}, "third": {"600 K": -602, "900 K": -370}}, "undoped_conductivity_over_relaxation_time_1e18_per_ohm_m_s": {"600 K": 0.00014, "900 K": 0.009}, "undoped_conductivity_over_relaxation_time_by_axis_1e18_per_ohm_m_s": {"best conducting": {"600 K": 0.00015, "900 K": 0.0093}, "second": {"600 K": 0.00014, "900 K": 0.0091}, "third": {"600 K": 0.00013, "900 K": 0.0085}}, "undoped_carriers_of_each_sign_per_cm3": {"600 K": 660000000000000.0, "900 K": 4.7e+16}, "fermi_level_above_the_conduction_band_bottom_eV": {"300 K": [0.0, 0.11, 0.43, null], "600 K": [-0.07, 0.09, 0.42, null], "900 K": [-0.15, 0.05, 0.4, null]}, "conductivity_mass_in_electron_masses": {"300 K": [0.14, 0.16, 0.24, null], "600 K": [0.16, 0.17, 0.25, null], "900 K": [0.18, 0.19, 0.26, null]}, "seebeck_mass_in_electron_masses": {"300 K": [0.13, 0.14, 0.18, null], "600 K": [0.14, 0.15, 0.18, null], "900 K": [0.15, 0.15, 0.18, null]}, "highest_power_factor_over_relaxation_time_1e10_W_per_m_K2_s": {"300 K": 1.4, "600 K": 3.9, "900 K": 6.9}, "doping_at_that_power_factor_per_cm3": {"300 K": 4e+18, "600 K": 1e+19, "900 K": 3e+19}, "seebeck_coefficient_at_that_power_factor_microvolt_per_K": {"300 K": -132, "600 K": -136, "900 K": -136}, "gap_of_these_bands_eV": 1.09}, "structure": {"cell": {"a": 12.565, "b": 5.593, "c": 5.586, "beta": 116.28}, "sites": [["Cu", "4c", 0.1324, 0, 0.3984], ["In", "4c", 0.1263, 0.4805, 0.8717], ["Se", "2a", 0, 0.7727, 0], ["S", "2b", 0, 0.2086, 0.5], ["S", "4c", 0.25, 0.7368, 0.7243]], "relaxed_in": "r²SCAN", "starting_structure": "a calculated one from the Open Quantum Materials Database"}, "ground_state": {"method": "r²SCAN", "program": "dft", "energy_above_hull_meV_per_atom": 3, "magnetic_order": "none"}, "notes_on_the_results": {"notes": ["The bands are r²SCAN's, corrected by a fit to HSE06's own levels at 61 k-points. Near the edges the fit misses a point that is left out of it by about 8 meV, on average.", "The bands have a gap of 1.09 eV, against a gap of 0.28 eV in r²SCAN with spin–orbit coupling.", "Within 0.3 eV of their bottom, the conduction bands have minima at Γ (one valley).", "The undoped values hang on the gap, and the coefficient above all on the assumption that electrons and holes have the same relaxation time. At 600 and 900 K they hold only for a perfect crystal, since a real one's defects can outnumber so few carriers. At 600 K the coefficient can be tens of μV/K off, since the sums count no state over 18 kT from the Fermi level. At 300 K the gap is too wide for the sums to give them.", "A null Seebeck coefficient at one doping is where the Fermi level would lie over 0.5 eV beyond the gap, which wasn't calculated."]}, "run_times": {"this_property": ["r²SCAN+SOC single point with band energies, 9 runs (8 atoms, 120 k-points): from 16 s (bands at 9 k-points) to 37 s (bands at 65 k-points) on 16 vCPUs (AMD EPYC), summing to 4.2 min.", "Gaussian-process model of a hybrid's correction to the bands, 4 runs: 2 to 3 s each on 4 vCPUs (AMD EPYC), summing to 11 s.", "HSE06+SOC single point with band energies, 3 runs (8 atoms, 24 k-points, light settings): from 97 s (bands at 16 k-points) to 3.1 min (bands at 20 k-points) on 16 vCPUs (AMD EPYC), summing to 6.9 min.", "BoltzTraP2, band interpolation and Boltzmann transport (8 atoms, 10 bands, 516 irreducible k-points): 25 s on 4 vCPUs (AMD EPYC).", "BoltzTraP2, band interpolation and search for valleys (8 atoms, 10 bands, 516 irreducible k-points): 22 s on 4 vCPUs (AMD EPYC).", "Together these used 3.0 vCPU-hours."]}}